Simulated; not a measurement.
{"formula": "GaAsO4", "space_group": "P3_121", "property": "relaxed structure and ground state", "method": {"name": "RPBE", "program": "dft", "in_general": "The crystal is relaxed with density functional theory in a plane-wave PAW code, using RPBE, a GGA functional, with spin. DFT starts from a learned potential's guess (PET-MAD or PET-OMat) where that lies near the starting structure, and from the starting structure too where the guess goes far. A few collinear magnetic orders are tried wherever a moment survives, and the relaxation keeps the starting symmetry unless such an order lowers it. All this is at 0 K, for perfectly ordered crystals, without zero-point energy, spin–orbit coupling, a Hubbard U or long-range dispersion forces."}, "structure": {"cell": {"a": 5.218, "c": 11.79}, "sites": [["Ga", "3a", 0.4606, 0, "1/3"], ["As", "3b", 0.461, 0, "5/6"], ["O", "6c", 0.0963, 0.6974, 0.2802], ["O", "6c", 0.1224, 0.7173, 0.7913]], "relaxed_in": "RPBE", "starting_structure": "a measured one from the Crystallography Open Database", "before_relaxation": {"space_group": "P3_121", "cell": {"a": 4.993, "c": 11.366}, "sites": [["Ga", "3a", 0.4504, 0, "1/3"], ["As", "3b", 0.4499, 0, "5/6"], ["O", "6c", 0.091, 0.6915, 0.2859], ["O", "6c", 0.0955, 0.6965, 0.7912]]}}, "values": {"volume_Å3_per_atom": 15.45, "density_g_per_cm3": 3.74, "formation_energy_eV_per_atom": -1.35, "band_gap_eV": 3.13, "least_direct_gap_eV": 3.2, "magnetic_order": "none"}, "measured": ["Measured at 293 K: a = 4.993 Å and c = 11.366 Å (Revue de Chimie Minerale 20, 338, 1983; COD 1518033). The relaxed volume is 13.3% larger. In the measured cell, the relaxed fractional coordinates put every atom within 0.13 Å of its measured place."], "notes_on_the_results": {"notes": ["Relaxed GaAsO₄: space group P3_121, 18 atoms in the primitive cell, 15.45 Å³ per atom, 3.74 g/cm³", "Neighbours: Ga has 4 O at 1.87 Å [GaO₄ tetrahedron, angles 106 to 114°]. As has 4 O (2 at 1.71 and 2 at 1.72 Å) [AsO₄ tetrahedron, angles 106 to 112°]. O1 has 1 As at 1.72 Å and 1 Ga at 1.87 Å (As–O–Ga 133°). O2 has 1 As at 1.71 Å and 1 Ga at 1.87 Å (As–O–Ga 133°).", "Formation energy: −1.350 eV per atom, from α-Ga (space group Cmce), grey As (space group R-3m) and O₂ molecules.", "Magnetism: no moments survive from a start with parallel spins.", "Band gap (RPBE): 3.13 eV, indirect, from K to Γ. The least direct gap is 3.20 eV, at Γ."]}, "run_times": {"this_calculation": ["RPBE single point, 2 runs (18 atoms): 11 s (50 k-points, spin-polarised) and 12 s (196 k-points) on 4 vCPUs (AMD EPYC).", "RPBE relaxation (18 atoms, 50 k-points, 7 steps): 13 s on 4 vCPUs (AMD EPYC).", "RPBE single point with band energies, 2 runs (18 atoms, 50 k-points): 10 s (bands at 6 k-points) and 18 s (bands at 52 k-points) on 4 vCPUs (AMD EPYC).", "Together these used 4.3 vCPU-minutes."]}}